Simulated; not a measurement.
{"formula": "AgCuO2", "space_group": "C2/m", "property": "point defect", "of": {"defect": "interstitial H"}, "method": {"name": "HSE06 supercell at one k-point, with the atoms held where r²SCAN left them after a search in PBEsol, and corrected for its size", "program": "VASP 6.6.1, with our DFT code for the band gap and the permittivities, and pydefect 0.10.1 for the correction", "known_error": "Hydrogen's levels were 0.09 eV from measured ones on average in eight semiconductors; those tests had no host whose gap r²SCAN closes."}, "notes": ["Charges from +3 to −1 were calculated, in a supercell of 80 atoms whose images lie 10.2 Å apart. There, at one mean-value k-point, away from Γ, VASP relaxed 15 defect structures with PBEsol, and then, with r²SCAN, the best at each charge that the defect held. A relaxation stops, often at its first step in the second functional, once it is predicted to gain under 4 meV more in the first or 8 meV in the second, and that gain is counted. One that runs out of steps may have up to 50 meV left. The size correction (after Kumagai and Oba) uses a static permittivity of 6 to 22 by axis, from our DFT code's perturbation theory with r²SCAN. That functional gives this crystal next to no gap, so the permittivity is a rough one, from a coarse k-mesh that avoids the points of high symmetry, and with the response to a field in HSE06.", "Only its likeliest places were calculated, so a lower one may have been missed. Only the nearest neighbours are listed, so longer bonds may be left out.", "The remaining notes are on the crystal's structure and ground state.", "A real form can lie above another if it is made at high pressure or temperature. DFT can also misrank two forms, as r²SCAN puts rutile above anatase, and hcp Co above bcc.", "r²SCAN binds monovalent Cu in oxides too weakly against divalent Cu and the metal, by about 0.1 eV for each Cu atom in our test against measurement. So it makes Cu₂O unstable against CuO and Cu, though the real one is stable."], "caution": "Some of these results are doubtful; see the notes after them.", "values": {"host_band_gap_eV": 0.89, "stable_charges": [1, 0], "transition_levels": [{"charges": "+1/0", "above_valence_band_eV": 0.13, "below_conduction_band_eV": 0.76}]}, "structure": {"cell": {"a": 6.18, "b": 2.781, "c": 5.909, "beta": 108.84}, "sites": [["Ag", "2a", 0, 0, 0], ["Cu", "2d", 0, 0.5, 0.5], ["O", "4i", 0.1324, 0, 0.7047]], "relaxed_in": "r²SCAN", "starting_structure": "a measured one from the Crystallography Open Database"}, "ground_state": {"method": "r²SCAN", "program": "our DFT code", "energy_above_hull_meV_per_atom": 28, "magnetic_order": "none"}, "notes_on_the_results": {"notes": ["VASP then ran HSE06 on two of the defect's structures and on the perfect cell, with the atoms held. Those are the states that were stable in r²SCAN or might become so, and the hybrid hasn't tested any other charge. The valence-band top is the perfect cell's highest level, moved by r²SCAN's step from its k-point to the true top, and the gap of 0.9 eV is HSE06's by our DFT code.", "As the Fermi level rises through the gap, the defect's charge goes from +1 to 0. (+1/0) lies 0.13 eV above the valence-band top and 0.76 eV below the conduction-band bottom. No negative state was found to be stable in the gap.", "Counting from the valence-band top, the study from r²SCAN's energies, in the same gap, has (+1/0) shallow, about 0.068 eV from the conduction-band bottom by a hydrogen-like model.", "At a charge of +1, it has 1 O at 0.98 Å. At a charge of 0, with one unpaired electron and 64% of the atoms' spin on two Cu, it has 1 O at 0.97 Å.", "At a charge of 0, HSE06 leaves a force of 0.9 eV/Å, net of any in the perfect cell, on an atom, so that state might gain up to some tenths of an eV by relaxing.", "In r²SCAN the crystal's bands meet or nearly do, so its step to the valence-band top is rough.", "The remaining notes are on the crystal's structure and ground state.", "The crystal lies 28 meV per atom above another structure of this formula, in space group P6_3/mmc.", "The ground state's bands, in r²SCAN, touch or overlap only slightly, and that functional can close a real gap."]}, "run_times": {"this_property": ["Our DFT code, r²SCAN single point (4 atoms, 192 k-points): 5 s on 4 vCPUs (AMD EPYC).", "Our DFT code, r²SCAN single point (4 atoms, 4,608 k-points): 12 s on 16 vCPUs (AMD EPYC).", "Our DFT code, HSE06 single point with band energies (4 atoms, 300 k-points, bands at 6 k-points): 68 s on 16 vCPUs (AMD EPYC).", "Our DFT code, HSE06 single point (4 atoms, 300 k-points): 33 s on 16 vCPUs (AMD EPYC).", "Our DFT code, r²SCAN single point with band energies (4 atoms, 432 k-points, bands at 4 k-points): 7 s on 4 vCPUs (AMD EPYC).", "Our DFT code, r²SCAN DFPT permittivity and Born charges with their ground state, stopped by an error (4 atoms, 192 k-points): 45 s on 16 vCPUs (AMD EPYC).", "Our DFT code, HSE06 DFPT permittivity and Born charges with their ground state (4 atoms, 192 k-points): 8.1 min on 16 vCPUs (AMD EPYC).", "Our DFT code, r²SCAN DFPT Γ-point phonons with their ground state (4 atoms, 192 k-points): 5.2 min on 4 vCPUs (AMD EPYC).", "pydefect, finite-size charge corrections, 16 runs: 2 to 4 s each on 4 vCPUs (Intel Xeon), summing to 50 s.", "Its runs, timed or not, include those on the perfect crystal, and the semilocal search for the defect's structures."]}}